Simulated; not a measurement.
{"formula": "RbK2AlF6", "space_group": "P2_1/c", "property": "orbital make-up of the electronic states", "method": {"name": "r²SCAN, with Löwdin's projections of the states", "program": "our DFT code", "known_error": "In our tests on 61 crystals, our DFT code and VASP agreed within 0.05 eV on a centre and 1 point on a share nine times in ten, but another choice of orbitals often changes a share by 10 to 60% of itself, and typically moves a centre by 0.1 eV, or by 0.3 for an early metal's d and 0.7 for a metal's p."}, "notes": ["Our DFT code projects the states on free atoms' orbitals, made orthogonal by Löwdin's method, and our own script averages over energy, so counts and shares are approximate.", "A shell's centre is the mean energy of the middle 80% of its filled states, over all its element's atoms, and its marks are the means around their 10% and 90% points. Its count includes its share of the bonds, so a formally empty shell has one too.", "What a shell has below the lowest energy that is counted, as in the 2s bands of N, O and F, is left out, so its count can be short.", "Energies are from the valence-band top, and states are counted down to −12 eV, or −17 for Rb 4p and K 3p. A shell may have gaps between its marks, so its centre is a mean and needn't be a level. Weight in a distant band can pull a mark far out, and the centre too.", "The shares of the highest filled and the lowest empty state are means over any states that are degenerate with them. Those within 0.3 eV can differ, since a flatter band nearby can outweigh that state.", "These states are calculated without spin–orbit coupling, which would split Rb 4p.", "The remaining notes are on the crystal's structure and ground state.", "The gap of a halide in r²SCAN is typically 25 to 35% too narrow, by our tests."], "caution": "Some of these results are doubtful; see the notes after them.", "values": {"filled_shells": {"Rb 4p": {"electrons_per_atom": 6.0, "centre_eV": -7.08, "lower_mark_eV": -7.1, "upper_mark_eV": -6.6}, "K 3p": {"electrons_per_atom": 6.0, "centre_eV": -9.74, "lower_mark_eV": -9.8, "upper_mark_eV": -9.7}, "Al 3p": {"electrons_per_atom": 0.5, "centre_eV": -2.5, "lower_mark_eV": -3.4, "upper_mark_eV": -1.9}, "F 2p": {"electrons_per_atom": 5.8, "centre_eV": -1.21, "lower_mark_eV": -2.8, "upper_mark_eV": -0.2}}, "shares_within_0.3_eV_of_the_valence_band_top_percent": {"F 2p": 99, "the rest": 1}, "shares_within_0.3_eV_of_the_conduction_band_bottom_percent": {"F 2p": 1, "the rest": 99}, "shares_of_the_highest_filled_state_percent": {"F 2p": 99, "the rest": 1}, "shares_of_the_lowest_empty_state_percent": {"the rest": 100}}, "structure": {"cell": {"a": 6.027, "b": 6.322, "c": 10.46, "beta": 124.88}, "sites": [["Rb", "2a", 0, 0, 0], ["K", "4e", 0.2298, 0.0496, 0.7457], ["Al", "2d", 0.5, 0, 0.5], ["F", "4e", 0.2164, 0.1582, 0.4615], ["F", "4e", 0.2834, 0.7352, 0.929], ["F", "4e", 0.4057, 0.0555, 0.3045]], "relaxed_in": "r²SCAN", "starting_structure": "a calculated one from the Alexandria database"}, "ground_state": {"method": "r²SCAN", "program": "our DFT code", "energy_above_hull_meV_per_atom": 32, "magnetic_order": "none"}, "notes_on_the_results": {"notes": ["The highest energy at which Rb 4p holds most of the states is −7.02 eV, and the next band begins 3.10 eV above that. The highest energy at which K 3p holds most of the states is −9.67 eV, and the next band begins 2.50 eV above that.", "The rest of the states lies in shells that aren't named, such as most elements' outer s, or in no orbital, as between the atoms. At the conduction-band bottom it is so large that the named shells are a poor description. Most metals' empty p shells aren't projected on, so their neighbours' counts and shares take in part of that weight."]}, "run_times": {"this_property": ["Our DFT code, r²SCAN single point with density of states (20 atoms, 48 k-points, 567-point k-mesh for the density of states): 38 s on 16 vCPUs (Intel Xeon)."]}}